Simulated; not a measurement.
{"formula": "TlRuBrCl6", "space_group": "P1", "property": "band gap", "method": {"name": "HSE06, without phonons or spin–orbit coupling", "program": "dft", "known_error": "In our one test on a magnet of a 4d or 5d metal HSE06's gap was about 2 eV wider than the measured one, and in 44 magnetic insulators of 3d metals it missed by 0.7 eV on average."}, "notes": ["Whether the gap is direct is judged in the zone of the magnetic cell, which is twice as large as the crystal's primitive cell and folds its bands.", "Spin–orbit coupling, which is left out, may change this gap.", "The remaining notes are on the crystal's structure and ground state.", "The magnetic orders were compared without spin–orbit coupling, which is strong on Ru, and can change which is lowest.", "r²SCAN+rVV10 can choose the wrong magnetic order, or give one to a crystal that really has none."], "caution": "The crystal's structure or ground state is in some doubt; see the notes after the results.", "structure": {"cell": {"a": 7.169, "b": 6.555, "c": 6.861, "alpha": 67.93, "beta": 66.58, "gamma": 66.43}, "sites": [["Tl", "1a", 0, 0, 0], ["Ru", "1a", 0.3949, 0.3744, 0.742], ["Br", "1a", -0.0024, 0.9921, 0.5093], ["Cl", "1a", 0.099, 0.475, 1.0279], ["Cl", "1a", 0.1834, 0.359, 0.5748], ["Cl", "1a", 0.3521, 0.7706, 0.5394], ["Cl", "1a", 0.4571, 0.9919, 0.9318], ["Cl", "1a", 0.6154, 0.4278, 0.8721], ["Cl", "1a", 0.6797, 0.2783, 0.4294]], "relaxed_in": "r²SCAN+rVV10", "starting_structure": "a calculated one from the Alexandria database"}, "values": {"band_gap_eV": 1.64, "gap_type": "indirect", "least_direct_gap_eV": 1.69, "band_gap_with_spin_orbit_eV": null}, "ground_state": {"method": "r²SCAN+rVV10", "program": "dft", "energy_above_hull_meV_per_atom": 84, "band_gap_eV": 0.47, "band_gap_with_spin_orbit_eV": 0.43, "magnetic_order": "antiferromagnetic"}, "notes_on_the_results": {"notes": ["HSE06 with spin–orbit coupling isn't set up here for magnets. The change that the coupling makes in r²SCAN+rVV10 would leave a gap of 1.59 eV, but what it does to this partly filled shell there needn't hold in HSE06.", "The remaining notes are on the crystal's structure and ground state.", "The crystal's relaxation moved far from the starting structure.", "The crystal's strongest bonds, judged by their lengths, formed layers before its relaxation, and now form a three-dimensional network."]}, "run_times": {"this_property": ["HSE06 single point with band energies (18 atoms, 18 k-points, bands at 7 k-points, spin-polarised): 55 s on 32 vCPUs (Intel Xeon)."]}}